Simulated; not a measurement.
{"formula": "EuPO4", "space_group": "P2_1/c", "property": "relaxed structure and ground state", "method": {"name": "optB88-vdW", "program": "VASP 6.6.1", "in_general": "The crystal is relaxed with density functional theory in VASP, a plane-wave PAW code, using optB88-vdW, a nonlocal van der Waals functional, with spin. DFT starts from a learned potential's guess (PET-MAD or PET-OMat) where that lies near the starting structure, and from the starting structure too where the guess goes far. A few collinear magnetic orders are tried wherever a moment survives, and the relaxation keeps the starting symmetry unless such an order lowers it. All this is at 0 K, for perfectly ordered crystals, without zero-point energy, spin–orbit coupling or a Hubbard U. VASP gives the energies, forces and stresses, and our own optimiser moves the atoms and the cell, with the stress corrected for the finite cutoff.", "caveats": ["The ground state's runs didn't search the filling of the open d or f shell, so a state of lower energy, perhaps with a gap, may have been missed."]}, "caution": "Some of these results are doubtful; see the notes after them.", "structure": {"cell": {"a": 6.419, "b": 6.95, "c": 8.109, "beta": 126.41}, "sites": [["Eu", "4e", 0.1808, 0.1585, 0.2808], ["P", "4e", 0.3099, 0.6635, 0.1962], ["O", "4e", 0.1185, 0.6638, 0.6163], ["O", "4e", 0.19, 0.5056, 0.2511], ["O", "4e", 0.337, 0.6043, 0.0254], ["O", "4e", 0.4088, 0.2129, 0.1231]], "relaxed_in": "optB88-vdW", "starting_structure": "a measured one from the Crystallography Open Database", "before_relaxation": {"space_group": "P2_1/c", "cell": {"a": 6.349, "b": 6.862, "c": 8.017, "beta": 126.26}, "sites": [["Eu", "4e", 0.1839, 0.156, 0.2815], ["P", "4e", 0.3101, 0.6615, 0.1971], ["O", "4e", 0.1184, 0.665, 0.6167], ["O", "4e", 0.1896, 0.5012, 0.2487], ["O", "4e", 0.3373, 0.6022, 0.0257], ["O", "4e", 0.4085, 0.2135, 0.1204]]}}, "values": {"volume_Å3_per_atom": 12.13, "density_g_per_cm3": 5.63, "formation_energy_eV_per_atom": -2.925, "band_gap_eV": 0.0, "magnetic_order": "ferromagnetic", "net_spin_moment_μB_per_formula_unit": 6.0, "largest_atomic_spin_moment_μB": 6.08}, "measured": ["Measured at an unlisted temperature: a = 6.349 Å, b = 6.862 Å, c = 8.017 Å and β = 126.26° (Ni et al., American Mineralogist 80, 21, 1995; COD 9001652). The relaxed volume is 3.4% larger. In the measured cell, the relaxed fractional coordinates put every atom within 0.04 Å of its measured place."], "notes_on_the_results": {"notes": ["Relaxed EuPO₄: space group P2_1/c, 24 atoms in the primitive cell, 12.13 Å³ per atom, 5.63 g/cm³", "Neighbours: Eu has 9 O at 2.41 to 2.80 Å [1 more O at 3.18 Å]. P has 4 O (1 at 1.54, 2 at 1.55 and 1 at 1.56 Å). O1 has 1 P at 1.56 Å and 3 Eu (1 at 2.51, 1 at 2.59 and 1 at 2.80 Å). O2 has 1 P at 1.55 Å and 2 Eu at 2.43 and 2.48 Å. O3 has 1 P at 1.55 Å and 2 Eu at 2.43 and 2.53 Å. O4 has 1 P at 1.54 Å and 2 Eu at 2.41 and 2.48 Å.", "Formation energy: −2.925 eV per atom, from bcc Eu (space group Im-3m, antiferromagnetic in optB88-vdW), black P (space group Cmce; measured enthalpies usually start from red P or else from white P, which lies higher) and O₂ molecules.", "A moment of about 6 μB marks Eu as trivalent, or nearly so. The real trivalent ion has no moment in its ground state, since its orbital moment, which is left out here, cancels its spin. Functionals also tend to put its one empty majority-spin 4f level too low, which can make a gap far too narrow.", "Magnetism: ferromagnetic, with a net moment of 6.00 μB per formula unit (μ₀M = 0.961 T). The moments within atomic spheres, whose radii are about 0.4 of each atom's shortest bond and so grow with it, are Eu 6.08, O1 −0.04, O2 −0.05, O3 −0.05, O4 −0.06 μB.", "This is the lowest state found from nine collinear starts. On the structure relaxed from parallel spins, rougher runs with fewer k-points give the states these energies in meV per Eu, by the share of Eu–Eu pairs that are opposed: parallel, 0; half at 4.04 Å, none at 4.12 Å, all at 4.29 Å and half at 5.33 Å, +23; all at 4.04 Å, none at 4.12 Å, all at 4.29 Å and all at 5.33 Å, +23; none at 4.04 Å, all at 4.12 Å, none at 4.29 Å and all at 5.33 Å, +28. With each relaxed and with the full k-points, the best other state lies 22 meV per Eu higher. The list leaves out further states, from +29 up.", "Band gap (optB88-vdW): none, as the valence and conduction bands overlap, by at least 0.07 eV. The density of states at the Fermi level, averaged over about 0.1 eV, is 1.24 per eV per atom. Its spin polarisation is 100%, in favour of the majority spin. It is a half-metal: the minority spin has a gap of 4.45 eV, with the Fermi level 0.44 eV above the gap's lower edge. But optB88-vdW puts europium's filled 4f states too high, which often closes a gap, and makes what is said of the two spins unreliable. The electrons here nearly fill whole bands, so the real crystal may well be a semiconductor."], "on_the_method": {"caveats": ["A moment of about 6 μB marks Eu as trivalent, or nearly so. The real trivalent ion has no moment in its ground state, since its orbital moment, which is left out here, cancels its spin. Functionals also tend to put its one empty majority-spin 4f level too low, which can make a gap far too narrow.", "The density of states at the Fermi level, averaged over about 0.1 eV, is 1.24 per eV per atom. Its spin polarisation is 100%, in favour of the majority spin. It is a half-metal: the minority spin has a gap of 4.45 eV, with the Fermi level 0.44 eV above the gap's lower edge. But optB88-vdW puts europium's filled 4f states too high, which often closes a gap, and makes what is said of the two spins unreliable."]}}, "run_times": {"this_calculation": ["The learned potential PET-OMat, first guess at the structure, which DFT may not use (24 atoms): 8 s on 4 vCPUs (AMD EPYC).", "VASP, optB88-vdW single point, 14 runs (spin-polarised): from 3.6 min (24 atoms, 48 k-points, light settings) to 3.6 h (48 atoms, 24 k-points, light settings) on 32 vCPUs, summing to 10 h.", "The learned potential PET-OMat, finite-difference Hessian to precondition DFT's relaxation, 3 runs: from 12 s (24 atoms) to 18 s (48 atoms) on 4 vCPUs (AMD EPYC), summing to 45 s.", "VASP, optB88-vdW relaxation, 2 runs (spin-polarised): 29 min (24 atoms, 72 k-points, 4 steps) and 52 min (48 atoms, 36 k-points, 3 steps) on 32 vCPUs (AMD EPYC).", "VASP, optB88-vdW relaxation, unfinished (48 atoms, 40 k-points, spin-polarised): 10 h on 32 vCPUs (Intel Xeon).", "VASP, optB88-vdW single point with band energies (24 atoms, 144 k-points, bands at 140 k-points, spin-polarised): 25 min on 32 vCPUs (Intel Xeon).", "Together these used 709 vCPU-hours."]}}